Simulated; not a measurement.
{"formula": "MgIrGa2", "space_group": "P2_1/c", "property": "barrier to an atom's migration", "of": {"atom": "Mg", "mechanism": "interstitial", "path": "the easiest"}, "method": {"name": "HSE06 in a supercell, on paths from nudged elastic bands in the learned potential PET-MAD", "program": "The DFT code, with UPET 0.3.1 and ASE 3.30 for the paths", "known_error": "In our tests on 21 barriers of charged defects in insulators, nearly all of them vacancies, HSE06 missed the measured one by 0.16 eV on average and was too low in 17, where r²SCAN missed by 0.13 eV; none of those defects was neutral."}, "notes": ["The barrier is the least energy, above the lowest form of one isolated interstitial, at which the hops that were found join into an endless path. The energy to make the interstitial, its binding to other defects, and zero-point motion are left out.", "The supercell has 64 atoms and repeats every 10.5 Å, with the crystal's lattice held. The supercell is neutral, but its interstitial may pass charge to the crystal's bands, and a real one may be charged. The lattice is r²SCAN's, and HSE06's own could give another barrier.", "The potential's own figures, the hops' lengths and the size corrections come from structures that the learned potential PET-MAD relaxed and DFT didn't. The potential was trained on r²SCAN.", "Each energy has its own size correction, for the strain between the defect and its periodic copies, which the potential finds in a cell of 320 atoms.", "HSE06 samples the supercell's whole zone with a mesh of 6 k-points.", "For such a defect a potential can be much farther from DFT than for a simple ion in a salt.", "The search follows a limited number of forms and hops, and can miss a lower path.", "Fixed settings of the search for hops, unless a run says otherwise: BFGS relaxes the defect's forms to 0.015 eV/Å or for 150 steps, whichever comes first. Each hop is first relaxed halfway along, in up to 5 of the roomiest ways past the atoms in between. Only hops that may bear on a barrier, and a few more, get a band, by one of those ways. Another way gets one only if its middle lies below that band's top, so a lower way can be missed. A band starts with 5 to 9 images between its ends, and has springs of 1 eV/Å² and the improved tangent. FIRE moves it to 0.3 eV/Å or for 25 steps, and then, with its top image climbing and looser limits for the others, to 0.04 eV/Å or for 80 steps. A band that passes a resting place is split there. A top image that hasn't settled is then moved on its own, by BFGS. A hop is given up if its ends relax to other places, if over 0.12 eV/Å is left on its top image, or if an atom jumps over 2.2 Å between images. In a larger cell BFGS relaxes each form and saddle to 0.01 eV/Å or for 110 steps, with a saddle kept from moving along its unstable mode, or along its band if none is found. It counts as lost there if its fastest atom's distance to one of its 4 nearest neighbours changes by over 0.3 Å. Any band still running 120 minutes into the search is stopped, and so is any relaxation at 180 minutes.", "Fixed settings of the denser bands in PET-MAD: up to 12 hops that still have no saddle, and may decide the easiest path or the barrier that was asked for, get such bands from two starts, and keep the lower. Those have 7 to 35 images between their ends, whatever number the run has set, and springs of 5 eV/Å². FIRE moves them whole for up to 250 steps, and only then do their top images climb, by BFGS. They are given up 220 minutes into the search, and in this potential the search's other two limits on time are 180 minutes longer than usual.", "Fixed settings of DFT's correction of a hop: it takes up to 10 quasi-Newton steps, which start from the potential's force constants and move no atom over 0.2 Å. They end once the next is predicted to change the energy by under 0.02 eV, or 0.06 after the last that is allowed, and that change is added. A saddle whose first forces reach 0.15 eV/Å (rms) is also tested by a step off it, if any step is left. HSE06 takes its own such steps after the semilocal functional's, from that one's geometry and force constants wherever it has settled the cell.", "The values leave out spin–orbit coupling.", "The remaining notes are on the crystal's structure and ground state.", "In an intermetallic compound, boride, carbide or silicide of a transition metal, the gap in r²SCAN can be too wide as well as too narrow."], "caution": "The crystal's structure or ground state is in some doubt; see the notes after the results.", "structure": {"cell": {"a": 5.228, "b": 7.523, "c": 8.189, "beta": 125.07}, "sites": [["Mg", "4e", 0.1939, 0.0487, 0.3057], ["Ir", "4e", 0.2903, 0.1029, 0.6965], ["Ga", "4e", 0.2209, 0.7234, 0.0835], ["Ga", "4e", 0.3731, 0.1359, 0.0324]], "relaxed_in": "r²SCAN", "starting_structure": "a guess, made by putting other elements into another crystal's structure, and relaxing or resizing it with learned potentials"}, "values": {"barrier_eV": 0.52, "path_crosses_the_crystal": "along b", "hops_calculated_in_DFT": [{"between": "form A and form A", "atoms_move_by_Å": [2.44, 2.41], "saddle_above_the_lowest_form_eV": 0.52}], "energy_above_the_lowest_form_eV": {"form A": 0.0, "form B": 0.29}, "neighbours_of_the_atom_that_moves_farthest": {"at_the_limiting_saddle": "2 Ir at 2.58 to 2.66 Å, 2 Mg at 2.60 to 3.00 Å and 5 Ga at 2.61 to 3.01 Å", "nearest_other_atom_there": "Ir at 3.10 Å", "nearest_Ir_there_had_they_not_moved": "2.51 to 2.72 Å", "nearest_Ir_when_it_is_on_its_lattice_site": "4 at 2.77 to 2.97 Å"}, "size_correction_in_the_barrier_eV": -0.04, "by_the_learned_potential_alone": {"barrier_eV": 0.52, "energies_along_the_limiting_hop_without_size_correction_eV": [0.01, 0.18, 0.43, 0.56, 0.47, 0.19, 0.0], "limiting_hop_bows_by_Å": 0.3}}, "ground_state": {"method": "r²SCAN", "program": "dft", "energy_above_hull_meV_per_atom": 0, "magnetic_order": "none"}, "notes_on_the_results": {"notes": ["As the potential relaxes it, without DFT, the interstitial can rest in several forms. Form A is at (0.74, 0.24, 0.10), with 4 Ga at 2.50 to 2.89 Å, 4 Ir at 2.69 to 3.03 Å and 3 Mg at 2.73 to 2.90 Å. Form B, which is 0.10 eV higher, is at (0.36, 0.13, 0.03), with 4 Ga at 2.62 to 2.85 Å, 3 Ir at 2.64 to 2.69 Å and 3 Mg at 2.85 to 2.94 Å (2 atoms of Ga have moved up to 2.8 Å).", "For comparison, r²SCAN by the DFT code puts the limiting saddle 0.50 eV above the same form of the interstitial, with the same correction for the cell's size, where HSE06 has 0.52.", "The interstitial and the saddle were both started with a spin, and ended with none.", "On the interstitial as r²SCAN had relaxed it, HSE06 found forces of 0.12 eV/Å (rms), and took 2 steps, which moved atoms by up to 0.05 Å. On the saddle as r²SCAN had relaxed it, HSE06 found forces of 0.11 eV/Å (rms), and took 1 step, which moved atoms by up to 0.06 Å.", "Of 40 candidate hops, the potential has a finished band for 27. With no correction for the cell's size, it has the limiting hop's top at 0.56 eV. The lowest hops that this calculation left to the potential are one from form A to form B, of 1.89 Å, with its top at 0.78 eV; one from form A to form B, in which 2 atoms move, but not in step, by 2.85 and 2.41 Å, at 1.05 eV by a path that bows 2.1 Å; one from form A to form B, in which 2 atoms move together, by 2.94 and 2.41 Å, at 1.25 eV. Those with no finished band include one from form B to form B, in which 2 atoms move, by 3.67 and 2.93 Å, whose roughly relaxed middle lies at 1.02 eV.", "HSE06's barrier was sought only for the easiest path. In the semilocal functional, the easiest path takes 0.50 eV, and joining hops into one network in all three directions takes 1.25 eV, by a calculation that rests partly on structures which only the potential relaxed. As the potential relaxes it, the path of the 1.25 eV hop bows 2.2 Å, so there may be other ways between its ends, which weren't followed.", "In the supercell the potential has 0.56 eV for the saddle that limits its own easiest path, and on the same structures, with no atom moved, a second potential, PET-OMat, has 0.50 eV.", "The remaining notes are on the crystal's structure and ground state.", "Learned potentials relaxed some other structures of this formula and put them higher, and DFT didn't calculate them, so one may still be lower."]}, "run_times": {"this_property": ["HSE06 single point (16 atoms, 24 k-points): 19 s on 16 vCPUs (AMD EPYC).", "HSE06 single point, 7 runs (65 atoms, 6 k-points, spin-polarised): 3.3 to 4.7 min each on 32 vCPUs, summing to 29 min.", "r²SCAN single point (16 atoms, 24 k-points): 7 s on 4 vCPUs (AMD EPYC).", "r²SCAN single point, 6 runs (65 atoms, 4 k-points, spin-polarised): 33 to 50 s each on 16 vCPUs, summing to 3.9 min.", "The learned potential PET-MAD, relaxations and nudged elastic bands for an interstitial's hops, then single points of the smaller cell in PET-OMat (65 atoms, at least 27 paths, minima and saddles relaxed again with 321 atoms): 4.5 h on 16 vCPUs (AMD EPYC).", "The learned potential PET-MAD, finite-difference Hessian to precondition DFT's steps, 3 runs (65 atoms): 64 to 69 s each on 4 vCPUs (AMD EPYC), summing to 3.3 min.", "Together these used 88 vCPU-hours."]}}